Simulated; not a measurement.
{"formula": "Ba3AlS4Cl", "space_group": "Pnma", "property": "electric field gradients and quadrupole couplings", "method": {"name": "r²SCAN+rVV10", "program": "dft", "known_error": "In our tests on 74 crystals, 83 quadrupole couplings of various elements lay typically 10% from the measured ones, and within 25% four times in five, though small ones can be far off."}, "notes": ["The gradients are for atoms at rest. Vzz is the tensor's principal value of largest size. A coupling is the size of eQVzz/h, for the isotope's tabulated quadrupole moment Q (Stone, IAEA, INDC(NDS)-0833, 2021). A site's number counts its element's sites in the structure's order.", "The remaining notes are on the crystal's structure and ground state.", "The gap in r²SCAN+rVV10 is typically 20 to 30% too narrow, by our tests."], "caution": "Some of these results are doubtful; see the notes after them.", "values": {"sites": {"Ba1": {"Vzz_1e21_V_per_m2": 5.62, "asymmetry": 0.11, "isotope": "137Ba", "quadrupole_coupling_size_MHz": 32.1, "highest_NQR_line_MHz": 16.1}, "Ba2": {"Vzz_1e21_V_per_m2": 6.46, "asymmetry": 0.36, "isotope": "137Ba", "quadrupole_coupling_size_MHz": 36.9, "highest_NQR_line_MHz": 18.8}, "Al": {"Vzz_1e21_V_per_m2": -0.98, "asymmetry": 0.32, "isotope": "27Al", "quadrupole_coupling_size_MHz": 3.48, "highest_NQR_line_MHz": 1.02}, "S1": {"Vzz_1e21_V_per_m2": 2.18, "asymmetry": 0.16, "isotope": "33S", "quadrupole_coupling_size_MHz": 3.66, "highest_NQR_line_MHz": 1.84}, "S2": {"Vzz_1e21_V_per_m2": 3.06, "asymmetry": 0.01, "isotope": "33S", "quadrupole_coupling_size_MHz": 5.13, "highest_NQR_line_MHz": 2.57}, "S3": {"Vzz_1e21_V_per_m2": 3.06, "asymmetry": 0.32, "isotope": "33S", "quadrupole_coupling_size_MHz": 5.14, "highest_NQR_line_MHz": 2.61}, "Cl": {"Vzz_1e21_V_per_m2": 2.22, "asymmetry": 0.91, "Vzz_axis": "along b", "isotope": "35Cl", "quadrupole_coupling_size_MHz": 4.39, "highest_NQR_line_MHz": 2.48}}}, "structure": {"cell": {"a": 12.223, "b": 9.564, "c": 8.426}, "sites": [["Ba", "4c", 0.0207, 0.25, 0.0888], ["Ba", "8d", 0.1677, 0.0209, 0.5865], ["Al", "4c", 0.3945, 0.25, 0.8112], ["S", "4c", 0.2151, 0.25, 0.8644], ["S", "4c", 0.4925, 0.25, 0.0349], ["S", "8d", 0.0723, 0.5503, 0.1884], ["Cl", "4c", 0.2687, 0.25, 0.3318]], "relaxed_in": "r²SCAN+rVV10", "starting_structure": "a measured one from the Crystallography Open Database"}, "ground_state": {"method": "r²SCAN+rVV10", "program": "dft", "energy_above_hull_meV_per_atom": 0, "magnetic_order": "none"}, "notes_on_the_results": {"notes": ["By Löwdin's projections, Cl's p orbital along the axis of Vzz holds 1.81 electrons, and the two across it 1.83 each on average. These counts move charge from anions to cations, so they compare only between sites with like neighbours, and to about 0.03 electron. In our tests an imbalance of under 0.2 electron followed the gradient poorly.", "Where the asymmetry is near 1, Vzz's sign and axis say little."]}, "run_times": {"this_property": ["r²SCAN+rVV10 single point with electric field gradients (36 atoms, 54 k-points): 26 s on 16 vCPUs (AMD EPYC).", "r²SCAN+rVV10 single point (36 atoms, 54 k-points): 36 s on 16 vCPUs (AMD EPYC).", "Together these used 17 vCPU-minutes."]}}